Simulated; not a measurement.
{"formula": "Ag3P11", "space_group": "Cm", "property": "band gap under pressure", "method": {"name": "r²SCAN, from cells of slightly less and more volume with the shape and atoms relaxed, at 0 K", "program": "dft", "known_error": "In our tests of r²SCAN on nine mostly stiff crystals without moments, the gap's dE/d ln V was on average 1.0 eV from the measured one and its dE/dP 7 meV per GPa, though a soft crystal's error per GPa can be many times that."}, "caution": "Some of these results are doubtful; see the notes after them.", "structure": {"cell": {"a": 13.049, "b": 7.587, "c": 6.637, "beta": 118.92}, "sites": [["Ag", "2a", 0, 0, 0], ["Ag", "2a", 0.2921, 0, 0.0269], ["Ag", "2a", 0.589, 0, 0.7982], ["P", "2a", 0.0832, 0, 0.7245], ["P", "2a", 0.4917, 0, 0.0485], ["P", "2a", 0.8104, 0, 0.0399], ["P", "4b", 0.0209, 0.2443, 0.5272], ["P", "4b", 0.0802, 0.2713, 0.2622], ["P", "4b", 0.2627, 0.3507, 0.498], ["P", "4b", 0.3333, 0.2775, 0.2676]], "relaxed_in": "r²SCAN", "starting_structure": "a measured one from the Crystallography Open Database"}, "values": {"gap_slope_with_pressure_meV_per_GPa": -33.6, "gap_slope_with_log_volume_eV": 1.95, "least_direct_gap_slope_with_log_volume_eV": 0.19, "hydrostatic_bulk_modulus_GPa": 58.1}, "ground_state": {"method": "r²SCAN", "program": "dft", "energy_above_hull_meV_per_atom": 0, "band_gap_eV": 0.97, "magnetic_order": "none"}, "notes_on_the_results": {"notes": ["With 2% less and more volume (steps of 0.02 in ln V), and the shape and atoms relaxed, the pressure changes by +1.22 and −1.10 GPa, which is a bulk modulus of 58.1 GPa. Each 1% of volume changes a by 0.23%, b by 0.33% and c by 0.40%, and the angles too.", "The r²SCAN gap changes by −40 meV when squeezed and by +38 meV when stretched, so dE/d ln V is 1.95 eV and dE/dP is −33.6 meV per GPa.", "The least direct gap changes by −4 meV when squeezed and by +4 meV when stretched, so its dE/d ln V is 0.19 eV and its dE/dP is −3.3 meV per GPa.", "A slope of under 1 eV in the volume is within the method's error, so even its sign is unsure.", "The remaining notes are on the crystal's structure and ground state.", "At its size, the gap in r²SCAN is typically 20 to 40% too narrow, by our tests, and can be under half the real one."]}, "run_times": {"this_property": ["r²SCAN relaxation in a fixed cell, 7 runs (14 atoms, 144 k-points): from 15 s (2 steps) to 42 s (6 steps) on 16 vCPUs (AMD EPYC), summing to 2.9 min.", "r²SCAN single point with band energies, 3 runs (14 atoms, bands at 52 k-points): from 10 s to 11 s (both of those: 75 k-points) on 16 vCPUs (AMD EPYC), summing to 31 s.", "Together these used 55 vCPU-minutes."]}}